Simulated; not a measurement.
{"formula": "LuBi3O6", "space_group": "R-3", "property": "point defect", "of": {"defect": "interstitial O"}, "method": {"name": "HSE06 supercell at one k-point, with the atoms held where r²SCAN left them after a search in PBEsol, and corrected for its size", "program": "VASP 6.6.1, with our DFT code for the band gap and the permittivities, and pydefect 0.10.1 for the correction", "known_error": "This sort of defect wasn't checked systematically, but donors' levels deeper than 0.1 eV were 0.3 eV from measured ones on average, and anion vacancies' 0.5 eV."}, "notes": ["Charges from 0 to −2 were calculated, in a supercell of 60 atoms whose images lie 10.3 Å apart. There, at one mean-value k-point, away from Γ, VASP relaxed nine defect structures with PBEsol, and then, with r²SCAN, the best at each charge that the defect held. A relaxation stops, often at its first step in the second functional, once it is predicted to gain under 4 meV more in the first or 8 meV in the second, and that gain is counted. One that runs out of steps may have up to 50 meV left. The size correction (after Kumagai and Oba) uses a static permittivity of 19 to 41 by axis.", "Only its likeliest places were calculated, so a lower one may have been missed. Only the nearest neighbours are listed, so longer bonds may be left out.", "In such a compound of Bi, HSE06's gap may be too wide as well as too narrow, and the levels' depths err with it.", "The remaining notes are on the crystal's structure and ground state.", "With spin–orbit coupling a gap in r²SCAN is usually too narrow, so it needn't be nearer the real one than the gap without."], "caution": "Some of these results are doubtful; see the notes after them.", "structure": {"cell": {"a": 10.336, "c": 10.951}, "sites": [["Lu", "3a", 0, 0, 0], ["Lu", "3b", 0, 0, 0.5], ["Bi", "18f", 0.0494, 0.257, 0.2058], ["O", "18f", 0.021, 0.1737, 0.869], ["O", "18f", 0.0526, 0.202, 0.3921]], "relaxed_in": "r²SCAN", "starting_structure": "a calculated one from the Materials Project"}, "values": {"host_band_gap_eV": 3.45, "stable_charges": null, "transition_levels": [{"charges": "0/-2", "above_valence_band_eV": null, "below_conduction_band_eV": null}]}, "ground_state": {"method": "r²SCAN", "program": "our DFT code", "energy_above_hull_meV_per_atom": 67, "magnetic_order": "none"}, "notes_on_the_results": {"notes": ["VASP then ran HSE06 on two of the defect's structures and on the perfect cell, with the atoms held. Those are the states that were stable in r²SCAN or might become so, and the hybrid hasn't tested any other charge. The valence-band top is the perfect cell's highest level, moved by r²SCAN's step from its k-point to the true top, and the gap of 3.5 eV is HSE06's by our DFT code. These values leave out spin–orbit coupling, which narrows the ground state's gap by 0.25 eV.", "As the Fermi level rises through the gap, the defect's charge seems to go from 0 to −2. (0/−2) isn't settled: at a charge of −1, the search for a trapped hole found only one that has at most a quarter of its orbital on any one atom, and whose depth this method can't give. Such a carrier can still be a small polaron that one atom shares with its neighbours. By r²SCAN or r²SCAN+rVV10, with the self-interaction taken out, most that we examined had over two thirds of their orbital on seven atoms. Whatever that state's energy, the charges 0 and −2 cross 1.14 eV above the valence-band top and 2.31 eV below the conduction-band bottom. The charge of 0 may not be stable at all, since the state at a charge of −1 may lie lower. No positive state was found to be stable in the gap.", "Counting from the valence-band top, the study from r²SCAN's energies, in the same gap, has (0/−2) unsettled at 1.17 eV.", "At a charge of −2, it has 3 Bi at 2.27 to 2.48 Å, 3 O at 2.48 to 2.77 Å and 1 Lu at 2.59 Å. At a charge of 0, it has 3 Bi at 2.19 to 2.53 Å, 1 Lu at 2.36 Å and 2 O at 2.45 to 2.57 Å, and 3 O atoms have moved 0.7 to 0.8 Å off their sites.", "No run was made at a positive charge, since the search stops where PBEsol shows no level of the defect's own for more holes, so such a state isn't ruled out.", "The remaining notes are on the crystal's structure and ground state.", "Without spin–orbit coupling, a wide gap in r²SCAN of an oxide of Bi is typically within about 10% of the measured edge of absorption."]}, "run_times": {"this_property": ["Our DFT code, r²SCAN single point (20 atoms, 54 k-points): 15 s on 4 vCPUs (AMD EPYC).", "Our DFT code, HSE06 single point with band energies (20 atoms, 54 k-points, bands at 1 k-point): 2.3 min on 16 vCPUs (AMD EPYC).", "Our DFT code, r²SCAN single point with band energies (20 atoms, 54 k-points, bands at 4 k-points): 6 s on 4 vCPUs (AMD EPYC 9R45).", "Our DFT code, r²SCAN DFPT Γ-point phonons, permittivity and Born charges with their ground state (20 atoms, 54 k-points, further k-points of its own for the field's response): 3.7 min on 4 vCPUs (Intel Xeon 6975P-C).", "pydefect, finite-size charge corrections, 18 runs: 2 to 5 s each on 4 vCPUs, summing to 47 s.", "Its runs, timed or not, include those on the perfect crystal, and the semilocal search for the defect's structures."]}}